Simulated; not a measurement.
{"formula": "Ca4Si2O7F2", "space_group": "P2_1/c", "property": "lattice thermal conductivity", "of": {"temperature_K": 600}, "method": {"name": "the phonons' Boltzmann equation with three-phonon, four-phonon and isotope scattering, and wave-like tunnelling between branches, on forces from r²SCAN", "program": "The DFT code, phono3py 4.13 and FourPhonon 1.3, with our own scripts for the force constants", "known_error": "In our tests near 300 K, some in PBEsol, crystals that were too anharmonic for this method or had imaginary modes came out at 0.3 to 4 times the measured value."}, "notes": ["An element's sites are numbered in the order in which the structure lists them.", "Wavevectors q are in the reciprocal axes of the conventional cell.", "The remaining notes are on the crystal's structure and ground state.", "The gap in r²SCAN is typically 20 to 30% too narrow, by our tests."], "caution": "Some of these results are doubtful; see the notes after them.", "structure": {"cell": {"a": 7.524, "b": 10.527, "c": 10.88, "beta": 109.5}, "sites": [["Ca", "4e", 0.0296, 0.0847, 0.3159], ["Ca", "4e", 0.1639, 0.6326, 0.586], ["Ca", "4e", 0.3298, 0.1351, 0.9239], ["Ca", "4e", 0.4703, 0.5964, 0.2007], ["Si", "4e", 0.227, 0.194, 0.6326], ["Si", "4e", 0.3477, 0.6918, 0.8778], ["O", "4e", 0.0887, 0.2358, 0.4904], ["O", "4e", 0.2184, 0.0467, 0.67], ["O", "4e", 0.2291, 0.2187, 0.2559], ["O", "4e", 0.2209, 0.7195, 0.2599], ["O", "4e", 0.3024, 0.5447, 0.8374], ["O", "4e", 0.3612, 0.7324, 0.0242], ["O", "4e", 0.4363, 0.2292, 0.6209], ["F", "4e", 0.0748, -0.0005, 0.8968], ["F", "4e", 0.4274, 0.505, 0.6003]], "relaxed_in": "r²SCAN", "starting_structure": "a measured one from the Crystallography Open Database"}, "values": {"conductivity_W_per_m_K": null}, "ground_state": {"method": "r²SCAN", "program": "dft", "energy_above_hull_meV_per_atom": 0, "magnetic_order": "none"}, "notes_on_the_results": {"notes": ["The conductivity isn't settled, since at 600 K the calculated widths of its phonons are on average 12.3% of their frequencies, and we trust this perturbation theory only up to 8%. Without four-phonon scattering, whose calculated rates are unsure once they are so high, the mean width would be 7.2%. The fitted force constants give no imaginary phonon.", "The solution itself came to 1.29 W/(m K), as a mean over directions. That and the figures below may be far off, and count as no values. In our tests, crystals that were too anharmonic mostly came out at 0.4 to 0.9 times their measured conductivities, but CuI at 4 times. The force constants were fitted to the forces in 70 randomly displaced supercells, with Born charges found by perturbation theory with r²SCAN.", "By direction, the solution came to 1.40 W/(m K) along a, 1.13 along b and 1.33 along c.", "The heat capacity is 2.77 MJ/(m³ K). In displacements as large as classical thermal motion's, the cubic forces are 21% of the harmonic ones. The strongest bonds set that figure, which says little of a loosely held atom. Over all the modes, most of which carry little heat, the phonons' widths are on average 12.3% of their frequencies, and would be 7.2% without four-phonon scattering. Four-phonon collisions make 28% of the scattering of those that carry the heat.", "Half of the heat is carried by phonons below 62 cm⁻¹, and nine tenths below 480, in a spectrum that reaches 1067 and whose widest gap runs from 650 to 841. Half is carried by free paths of over 3.8 nm, in modes that hold 0.30% of the heat capacity. Half is carried by phonons that are faster than 3.7 km/s, and half by those that live longer than 1.2 ps. These medians follow whichever modes still carry the heat, so more scattering can raise them.", "By frequency, in steps of 100 cm⁻¹ from zero, the shares of the heat are 65, 12, 6, 4, 5 and 3%, with 5% above 600. By branch, counted from the lowest at each wavevector, the first 6 carry 14, 40, 6, 2, 1 and 0%, and the other 174 together 35%.", "These are the 8 modes with the largest shares of the heat on this mesh of 45 wavevectors, each with its number of equivalent wavevectors, its frequency, speed and lifetime, and their joint share: branch 2 at q = (0, 0, 1/3), ×2, 44 cm⁻¹, 3.9 km/s, 7.2 ps, 13.6%; branch 2 at q = (0, 1/3, 0), ×2, 46 cm⁻¹, 4.3 km/s, 2.7 ps, 6.5%; branch 1 at q = (1/5, 0, 0), ×2, 37 cm⁻¹, 3.8 km/s, 4.4 ps, 6.4%; branch 2 at q = (0, 1/3, 1/3), ×4, 63 cm⁻¹, 3.8 km/s, 1.9 ps, 5.8%; branch 2 at q = (1/5, 0, 0), ×2, 41 cm⁻¹, 4.2 km/s, 2.9 ps, 5.4%; branch 3 at q = (1/5, 0, 0), ×2, 68 cm⁻¹, 6.2 km/s, 1.3 ps, 5.0%; branch 2 at q = (1/5, 0, −1/3), ×2, 49 cm⁻¹, 4.0 km/s, 2.2 ps, 4.3%; branch 2 at q = (1/5, 1/3, −1/3), ×4, 62 cm⁻¹, 3.3 km/s, 1.2 ps, 2.7%. The modes nearest Γ also stand for the longer waves that the mesh misses, so their shares, and those of the lowest frequencies, depend on the mesh. The four-phonon rates are sampled at random, so the lifetime and share of a mode that is scattered mostly that way can be far off.", "It would be 18% higher without four-phonon scattering, the same with one isotope of each element, and the same by relaxation times, which treat every collision as resisting the flow. Tunnelling between modes gives 72% of it, or 0.93 W/(m K), which is left out of the shares of the heat above. Our own correction for the longest sound waves, which phono3py's mesh samples poorly, gives 7% of the conductivity. In grains of 100 nm, whose walls scatter every phonon, it is 1.26 W/(m K), or 98% as much. That includes 0.93 W/(m K) of tunnelling, which was calculated again with the walls' scattering added to the modes' widths. Of the heat in those grains, tunnelling aside, half is carried below 63 cm⁻¹ and nine tenths below 488, and the lowest three branches carry 57%. With tunnelling, the conductivity within such a grain is 1.38 W/(m K) along a, 1.11 along b and 1.29 along c. Tunnelling isn't calculated again for the mean values without four-phonon scattering and with one isotope of each element, but is held at 0.93 W/(m K).", "By the fitted force constants, the lowest optical mode at Γ is 80 cm⁻¹, with 48% of its kinetic energy on O (15% on O2) and 42% on Ca (16% on Ca3 and 11% on Ca4); and the lowest mode of the waves that double the cell, at q = (0, 1/2, 0), is 59 cm⁻¹, moving the atoms mostly along c, with 40% of its kinetic energy on Ca (11% on Ca3 and 11% on Ca4), 37% on O and 14% on Si. A mode can be low because its atoms are heavy, so these shares needn't show which atom is held most loosely.", "At 600 K its phonons are strongly damped. Heat then also shifts their frequencies, which is left out, and can change the value by a third or more.", "A separate calculation of its harmonic spectrum, by frozen waves, found no imaginary mode at its own wavevectors."]}, "run_times": {"this_property": ["Drawing of randomly displaced supercells: 11 s on 4 vCPUs (Intel Xeon).", "r²SCAN single point, 74 runs: from 14 s (180 atoms, 2 k-points) to 2.4 min (300 atoms, 4 k-points) on 16 vCPUs, summing to 52 min.", "r²SCAN DFPT permittivity and Born charges with their ground state (60 atoms, 20 k-points, further k-points of its own for the field's response): 63 s on 16 vCPUs (AMD EPYC).", "phono3py and FourPhonon, phonon Boltzmann transport with three-phonon scattering and randomly sampled four-phonon processes, after a fit of force constants to given forces (60 atoms, 45 three-phonon q-points): 24 min on 32 vCPUs (AMD EPYC).", "Together these used 27 vCPU-hours."]}}